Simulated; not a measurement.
{"formula": "Mn3O4", "space_group": "I4_1/amd", "property": "the electronic and static permittivities, Born charges and optical vibrations at Γ", "method": {"name": "the dielectric response, starting from the crystal as relaxed in r²SCAN+D3", "program": "our DFT code", "run_in": "r²SCAN+D3, with HSE06's ε∞", "as_run": ["Our DFT code calculated the vibrations at Γ and the Born charges in r²SCAN+D3, from the forces and the Berry phases with atoms moved, for the relaxed crystal, in its magnetic order and averaged over that order's domains. Perturbation theory here doesn't take that functional with spin, so the electronic permittivity is HSE06's, on the same structure. In our tests HSE06's electronic permittivity was 5% below the measured one in MnO, and 7 to 25% below PBEsol+U's in four oxides."], "by_quantity": ["birefringence: HSE06, on the structure from r²SCAN+D3, of the electrons alone, at long wavelengths; in size", "electronic permittivity: HSE06, on the structure from r²SCAN+D3", "refractive index: HSE06, on the structure from r²SCAN+D3, of the electrons alone, at long wavelengths"], "in_general": "Perturbation theory gives the electronic permittivity and, except in most magnets, the Born charges. Where it can't take the ground state's functional, another stands in. Harmonic vibrations give the ions' part. Against measurements, r²SCAN's electronic permittivity was typically 5% off (HSE06's 2%), at worst 31% high or 66% low, and the top frequency 3%. Across 120 crystals, r²SCAN's static permittivity was typically 4% off below 20, and 21% above. Our DFT code gives the electrons' response and force constants. A repeat uses VASP. Our own scripts take slopes where runs give only forces or Berry phases, impose symmetry and sum rules, find the modes, and apply Gonze and Lee's formulas."}, "notes": ["Our DFT code calculated the vibrations at Γ and the Born charges in r²SCAN+D3, from the forces and the Berry phases with atoms moved, for the relaxed crystal, in its magnetic order and averaged over that order's domains. Perturbation theory here doesn't take that functional with spin, so the electronic permittivity is HSE06's, on the same structure. In our tests HSE06's electronic permittivity was 5% below the measured one in MnO, and 7 to 25% below PBEsol+U's in four oxides."], "caution": "Some of these results are doubtful; see the notes after them.", "values": {"electronic_permittivity": "4.76 (in HSE06, on the structure from r²SCAN+D3)", "static_permittivity": 11.2, "refractive_index": "2.181 (in HSE06, on the structure from r²SCAN+D3)", "birefringence": "0.288 (in HSE06, on the structure from r²SCAN+D3)", "lowest_optical_vibration_at_Γ_in_cm⁻¹": "120 (in r²SCAN+D3)", "highest_vibration_at_Γ_without_the_longitudinal_shift_in_cm⁻¹": "633 (in r²SCAN+D3)", "highest_vibration_at_Γ_with_the_longitudinal_shift_in_cm⁻¹": 712}, "structure": {"origin_choice": 2, "cell": {"a": 5.733, "c": 9.385}, "sites": [["Mn", "4a", 0, 0.75, 0.125], ["Mn", "8d", 0, 0, 0.5], ["O", "16h", 0, 0.0264, 0.2573]], "relaxed_in": "r²SCAN+D3", "starting_structure": "a measured one from the Crystallography Open Database"}, "notes_on_the_results": {"notes": ["Electronic permittivity ε∞, with the ions held: 5.17 in the plane of a and b and 3.94 along c, with a mean of 4.76. Well below the gap and above the vibrations, the mean gives a refractive index of 2.181, and the birefringence is 0.288, with the lower index for a field along c.", "Born charges in e, as means over directions: Mn1 +2.26, Mn2 +3.06 (principal values +2.20, +2.22 and +4.74), O −2.09 (principal values −2.57, −2.09 and −1.62).", "Static permittivity, with the ions free and the cell held: 11.1 in the plane of a and b and 11.4 along c, with a mean of 11.2. Of the 6.44 that the ions add to the mean, 2.52 comes from the vibration at 485 cm⁻¹ (kinetic energy 67% O and 33% Mn) and 2.00 from that at 280 cm⁻¹ (70% O and 30% Mn). The lowest vibration that adds 0.1 or more is at 120 cm⁻¹ (81% Mn and 19% O), and adds 0.11. The polar vibrations' mean frequency, weighted by what each adds and taken over inverse squares, is 303 cm⁻¹.", "Optical vibrations at Γ, without the longitudinal shift, run from 120 to 633 cm⁻¹, and number 39. The lowest one's kinetic energy is 81% Mn and 19% O, and the highest one's 100% O. With the field that a long polar wave brings, the highest frequency in any direction is 712 cm⁻¹, and that vibration's kinetic energy is 70% O and 30% Mn.", "For comparison, the crystal was relaxed again and calculated wholly in PBEsol, with a U of 3.9 eV on Mn, without dispersion forces. Its volume there is 2.9% larger. That gives a mean electronic permittivity of 5.70 and a static one of 11.7, with the lowest vibration at 121 cm⁻¹."], "on_the_method": {"caveats": ["D3's coefficients change steeply with this crystal's size, which may have given it a false cell, energy, modulus or magnetic order."]}}, "run_times": {"this_calculation": ["Our DFT code, r²SCAN+D3 finite-difference Γ-point phonons with their ground state (14 atoms, 144 k-points, spin-polarised): 11 min on 16 vCPUs (AMD EPYC).", "Our DFT code, r²SCAN+D3 single point with Berry-phase polarisation, 22 runs (14 atoms, 7×7×7 k-mesh, spin-polarised): 89 s to 3.5 min each on 16 vCPUs, summing to 50 min.", "Our DFT code, HSE06 single point (14 atoms, 4×4×4 k-mesh, spin-polarised): 3.0 min on 16 vCPUs (AMD EPYC).", "Our DFT code, HSE06 DFPT permittivity and Born charges with their ground state (14 atoms, 4×4×4 k-mesh, 4×4×4 k-mesh for the field's response in a reduced basis, 3×3×3 k-mesh for the exact exchange in that response, spin-polarised): 22 min on 32 vCPUs (AMD EPYC).", "Our DFT code, PBEsol+U single point, 4 runs (14 atoms, spin-polarised): from 7 s (32 k-points, light settings) to 17 s (4×4×4 k-mesh) on 4 vCPUs (AMD EPYC), summing to 48 s.", "Our DFT code, PBEsol+U single point (14 atoms, 245 k-points, spin-polarised): 14 s on 16 vCPUs (AMD EPYC).", "Our DFT code, PBEsol+U search for the lowest filling of the orbitals, 2 runs (14 atoms, 16 k-points, spin-polarised, light settings): 4 to 6 s each on 4 vCPUs (AMD EPYC).", "Our DFT code, PBEsol+U relaxation (14 atoms, 4×4×4 k-mesh, spin-polarised, 7 steps): 33 s on 16 vCPUs (AMD EPYC).", "Our DFT code, PBEsol+U single point with band energies, 3 runs (14 atoms, 245 k-points, spin-polarised): from 26 s (bands at 137 k-points) to 29 s (bands at 90 k-points) on 16 vCPUs (AMD EPYC), summing to 83 s.", "Our DFT code, PBEsol+U DFPT Γ-point phonons, permittivity and Born charges with their ground state (14 atoms, 144 k-points, 288-point k-mesh for the field's response in a reduced basis, spin-polarised): 22 min on 16 vCPUs (AMD EPYC).", "Together these used 35 vCPU-hours."]}}